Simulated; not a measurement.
{"formula": "GdHoCu2O4", "space_group": "P-3m1", "property": "refractive index and optical absorption", "method": {"name": "r²SCAN by independent particles, moved to HSE06's gap, without excitons, local fields, phonons or spin–orbit coupling", "program": "our DFT code", "known_error": "We have no test on magnets or with 4f electrons held in the core, and in our tests on 54 other crystals with direct gaps over 1.2 eV, it missed the refractive index measured below the gap by 3% on average."}, "notes": ["In a magnet one shift for all transitions is crude, and those within an ion's own shell, which colour many such crystals, are missing. The 4f electrons of Ho are held in the core, so every transition from or to them is missing, and the real crystal can absorb light below these onsets. r²SCAN misplaces the f levels of Gd, so the transitions from or to them are unreliable.", "Spin–orbit coupling, which is left out, may lower the onsets.", "The onsets share the error of HSE06's gap. In our tests on 80 compounds of Cu or Ag, HSE06 missed the measured gap by 0.35 eV on average, and was usually too narrow.", "The remaining notes are on the crystal's structure and ground state.", "Ho is calculated as trivalent, with its 4f electrons held in the core, so their moment and levels are left out. Its PAW file is pslibrary's, regenerated with an added f projector that was set by agreement with VASP.", "r²SCAN binds monovalent Cu in oxides too weakly against divalent Cu and the metal, by about 0.1 eV for each Cu atom in our test against measurement. So it makes Cu₂O unstable against CuO and Cu, though the real one is stable.", "The gap in r²SCAN is usually too narrow, but the 4f levels that are left out, above all Pr's and Tb's, can really lie inside a wide gap, and make the real one narrower still.", "r²SCAN can choose the wrong magnetic order, or give one to a crystal that really has none."], "structure": {"cell": {"a": 3.555, "c": 11.334}, "sites": [["Gd", "1a", 0, 0, 0], ["Ho", "1b", 0, 0, 0.5], ["Cu", "2d", "1/3", "2/3", 0.2527], ["O", "2d", "1/3", "2/3", 0.0934], ["O", "2d", "1/3", "2/3", 0.4121]], "relaxed_in": "r²SCAN", "starting_structure": "a calculated one from the Open Quantum Materials Database"}, "values": {"refractive_index_at_long_wavelengths": 2.08, "electronic_permittivity": 4.33, "refractive_index_at_589_nm": 2.17, "refractive_index_at_589_nm_by_polarisation": {"across c": 2.23, "along c": 2.05}, "birefringence_at_long_wavelengths": 0.141, "birefringence_at_589_nm": 0.181, "abbe_number": 16, "onset_of_direct_absorption_at_1_per_μm_eV": 4.03, "onset_above_band_gap_eV": 0.1, "onset_of_direct_absorption_at_10_per_μm_eV": 4.06, "direct_absorption_at_589_nm_per_μm": 0, "efficiency_of_an_ideal_solar_cell_0.5_μm_thick_by_direct_absorption_percent": 0.0}, "ground_state": {"method": "r²SCAN", "program": "our DFT code", "energy_above_hull_meV_per_atom": 27, "magnetic_order_without_the_4f_moments_of_Ho": "antiferromagnetic"}, "notes_on_the_results": {"notes": ["Every transition is moved up by 1.02 eV, which makes the least direct gap 4.03 eV, as in HSE06. The band gap in HSE06 is 3.93 eV, and without phonons nothing is absorbed between the two.", "The transition across r²SCAN's least direct gap is allowed: its Kane energy 2|p|²/m is 2.49 eV, as a mean over polarisations (3.7 across c and 0.12 along c). That is summed over the 3 transitions within about 0.03 eV of the lowest.", "The polarisations' onsets lie close together: their spread, from where one reaches 1 per μm to where all do, is 0.05 eV.", "Up to 11 eV, the mean ε₂, smoothed by 0.1 eV, has peaks of 6.4 at 4.8 eV, 2.6 at 6.1 eV, 3.3 at 7.4 eV and 4.4 at 9.0 eV."]}, "run_times": {"this_property": ["Our DFT code, HSE06 single point with band energies (16 atoms, 36 k-points, bands at 3 k-points, spin-polarised): 5.2 min on 16 vCPUs (Intel Xeon).", "Our DFT code, r²SCAN single point with independent-particle optics (16 atoms, 288 k-points, 177 bands, k·p interpolation between the k-points, spin-polarised): 3.2 min on 16 vCPUs (Intel Xeon).", "Our DFT code, r²SCAN single point with independent-particle optics (16 atoms, 288 k-points, 1 k-point for the optics, 61 empty bands, spin-polarised): 39 s on 16 vCPUs (AMD EPYC).", "Together these used 2.4 vCPU-hours."]}}